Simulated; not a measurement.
{"material": "amorphous SiO₂/largely crystalline HfO₂ with an oxide layer of 50% In and 50% Sc", "family": "dipole layers between amorphous silica and largely crystalline hafnia", "design": {"dopant": "In", "codopant": "Sc", "share": 50}, "added_cations_1e14_per_cm2": {"In": 3.63, "Sc": 3.63}, "method": "Learned potentials made this structure. NEP89 quenched the two films, and PET-MAD relaxed them, and then, with every mass set to 25 u, melted the middle of the stack at 5000 K, held it at 3200 K for 4.5 ps, cooled it to 1400 K in 9 ps and then to 100 K, and relaxed it. r²SCAN at 500 eV (PAW, Γ point, dipole correction) then relaxed it for up to 12 steps, towards 0.12 eV/Å. Atoms tagged 0 stayed where the potentials put them, and those tagged 2 moved as one body. The undoped stacks' and crystalline oxides' values were calculated beforehand in the DFT code, with the same PAW files. A threshold shift is the vacuum step of a blank, which is the same stack with a layer of HfO₂, less this stack's.", "check_against_measurements": "This method missed its check: for six elements, differences between mean shifts were 0.32 V off, where 0.25 was allowed and predicting no change gives 0.44. That supports a large change's direction, and not its size. The other quantities are unchecked. No measured shift was compared for In. Measured with Sc alone, in other stacks: −0.05 V for a whole film of its oxide, with fixed charge taken out (Adachi et al., ECS Transactions 11(4), 157, 2007).", "limits": "There is no silicon channel, gate metal or fixed charge, and the layer was put at the interface by hand. The potentials have no explicit long-range electrostatics. PET-MAD's energies favour large dipoles more than r²SCAN's do, so it probably exaggerates differences between layers. The slab's free faces can set its gap. The melt's height is fixed by an assumed volume for each oxide, which the added thickness mostly repeats.", "note": "This is one small glass. Its step scatters from glass to glass by 0.6 to 1.2 V, depending on the layer, so only the mean of many is a prediction. A state's shares are as the DFT code divides it among the atoms, and another division would give other shares.", "zero_of_the_shifts": "The blank only adds HfO₂ to HfO₂, which should shift nothing, yet its vacuum step lies 0.26 ± 0.05 V from that of the stack with no layer, for an unknown cause. So the zero of these shifts is unsure by about that much, and those from the blank were mostly more negative than the measured ones. This layer's mean shift is negative from the blank and positive from the stack with no layer, so the calculation doesn't show which way it moves a threshold.", "threshold_shift_of_all_cells_V": {"mean": -0.08, "standard_error": 0.066, "cells": 127, "mean_from_the_stack_with_no_layer": 0.192}, "r2SCAN": {"vacuum_step_hafnia_less_silica_eV": -2.056, "slab_gap_eV": 3.502, "highest_filled_state_shares": {"O": 0.95, "Si": 0.0, "Hf": 0.04, "Sc": 0.01, "In": 0.01}, "lowest_empty_state_shares": {"O": 0.54, "Si": 0.04, "Hf": 0.04, "Sc": 0.04, "In": 0.34}, "threshold_shift_V": 0.954, "largest_force_left_eV_per_angstrom": 0.087, "dopants": {"In": {"effective_coordination_number": 4.38, "oxygen_bond_angstrom": 2.091, "share_of_its_oxygens_on_Si": 0.56, "share_of_its_oxygens_on_Hf": 0.31}, "Sc": {"effective_coordination_number": 5.38, "oxygen_bond_angstrom": 2.106, "share_of_its_oxygens_on_Si": 0.11, "share_of_its_oxygens_on_Hf": 0.78}}, "Si_O_Si_bridges": 43, "oxygens_on_one_Si": 10, "O_O_bonds": 0}, "structure_from_the_learned_potentials": {"cell_angstrom": [10.5, 10.5, 29.0], "elements": "O Si O Si O O Si Si O Si O Si O O O O Si O O O O Si Si O O O Si O O O O O Si O O O O Si O O O O Si O O Si Si Si O O O Si O O Si O O O O O O Si Si O O O O O Si Si Si Si O O O O O Hf O Hf O Hf O O O O Hf O O O Hf O O O Hf Hf O O O O O Hf O O O Hf O O O O O Hf Hf Hf Hf Hf Hf O O Hf O O O O Hf Hf O Hf O O Hf O Hf O O O O Hf Hf Hf O O O O O Sc O In Sc In O Sc In O O O O O In O Sc O O O", "tags": "11000111100000111010100001100110101010001001010000001100100111111111110012121112111122121221121111122122122212211212212221221212222211112212121111111111111111111111", "positions_angstrom": [[0.691, 0.088, 11.984], [4.681, 1.995, 12.622], [5.775, 4.204, 5.617], [0.482, 7.724, 6.26], [7.397, 4.171, 7.627], [2.847, 3.848, 10.096], [5.844, 0.794, 10.211], [1.267, 9.069, 11.927], [5.282, 3.49, 12.521], [7.151, 4.893, 6.18], [1.87, 5.605, 8.496], [2.647, 4.184, 8.506], [4.549, 8.046, 6.518], [10.038, 4.964, 7.492], [6.575, 2.158, 9.609], [7.236, 5.231, 10.542], [6.448, 6.538, 9.903], [0.224, 9.252, 5.716], [7.636, 7.631, 9.719], [6.677, 8.81, 7.631], [5.649, 0.97, 11.81], [1.114, 0.074, 6.169], [10.056, 5.0, 5.861], [2.691, 8.866, 8.422], [0.391, 0.531, 7.537], [1.392, 6.058, 11.556], [2.348, 3.253, 11.542], [0.072, 7.45, 7.836], [1.223, 1.496, 5.388], [10.001, 5.914, 9.882], [9.76, 1.801, 14.093], [8.544, 4.627, 5.356], [2.974, 9.932, 9.673], [0.797, 4.043, 5.38], [0.867, 2.635, 11.278], [3.434, 2.932, 5.672], [6.913, 10.11, 10.006], [5.918, 7.465, 7.15], [4.088, 4.281, 7.771], [10.306, 6.548, 5.378], [1.54, 8.354, 13.36], [8.363, 1.619, 7.722], [0.286, 5.98, 8.516], [9.83, 4.353, 14.669], [2.669, 10.062, 6.222], [7.998, 5.144, 11.996], [9.507, 0.617, 8.344], [7.537, 9.067, 8.977], [5.611, 6.534, 8.442], [2.092, 7.518, 6.209], [8.942, 9.605, 8.449], [4.738, 3.371, 6.574], [8.417, 3.677, 12.509], [9.831, 1.136, 9.847], [7.131, 2.637, 8.112], [1.788, 3.089, 7.634], [9.195, 6.217, 12.21], [5.706, 2.26, 7.345], [6.842, 6.506, 6.212], [4.549, 6.382, 13.634], [4.445, 0.159, 9.584], [8.94, 3.183, 14.011], [5.789, 6.971, 12.784], [5.498, 6.996, 11.172], [8.567, 0.029, 15.72], [2.67, 9.074, 11.048], [6.397, 8.357, 13.312], [1.883, 0.632, 9.719], [0.689, 1.122, 10.721], [10.446, 6.635, 11.255], [1.808, 2.898, 5.996], [3.081, 8.616, 6.856], [1.656, 6.1, 14.992], [1.993, 9.02, 23.64], [2.576, 3.712, 16.492], [5.493, 9.018, 23.636], [1.916, 0.139, 19.921], [2.309, 4.342, 18.334], [1.691, 2.678, 19.352], [3.744, 2.621, 23.202], [2.022, 5.533, 19.997], [1.86, 9.43, 17.983], [6.86, 8.467, 16.807], [0.061, 0.122, 17.916], [3.746, 4.09, 21.811], [7.245, 4.089, 21.82], [3.501, 1.481, 19.475], [2.002, 6.577, 23.584], [0.3, 5.06, 18.061], [0.242, 4.093, 21.823], [7.242, 2.616, 23.206], [6.894, 5.729, 13.127], [2.404, 4.113, 12.943], [8.992, 6.576, 23.591], [3.851, 7.101, 19.462], [3.735, 1.98, 16.011], [5.414, 0.516, 19.716], [9.292, 7.985, 15.546], [5.572, 5.479, 19.952], [1.996, 3.769, 23.632], [7.247, 1.364, 21.62], [7.424, 1.4, 19.561], [3.751, 6.618, 21.625], [0.235, 1.367, 21.625], [8.925, 7.862, 19.108], [5.496, 5.207, 22.108], [0.24, 9.339, 21.826], [7.246, 6.617, 21.629], [5.457, 0.717, 16.571], [3.742, 9.338, 21.819], [8.991, 3.768, 23.64], [8.972, 4.052, 18.169], [0.063, 0.971, 15.766], [3.744, 7.869, 23.212], [0.139, 1.355, 19.522], [0.243, 7.872, 23.219], [8.993, 5.208, 22.116], [3.057, 0.772, 17.639], [5.494, 1.324, 23.572], [7.243, 7.869, 23.216], [3.742, 1.363, 21.62], [9.006, 0.209, 20.096], [7.245, 9.336, 21.821], [5.494, 6.574, 23.585], [7.301, 6.684, 19.511], [0.241, 2.62, 23.21], [9.016, 5.42, 19.962], [5.494, 10.452, 22.103], [0.245, 6.619, 21.634], [8.991, 9.02, 23.644], [1.991, 10.456, 22.108], [5.49, 3.766, 23.632], [0.27, 6.747, 19.35], [3.791, 8.686, 17.929], [9.571, 2.444, 16.975], [4.124, 3.188, 18.731], [1.991, 1.328, 23.576], [8.991, 10.456, 22.109], [5.643, 9.603, 17.863], [1.996, 5.209, 22.11], [4.479, 1.642, 14.195], [8.989, 1.325, 23.583], [3.824, 5.757, 18.011], [5.762, 8.061, 19.403], [9.113, 2.725, 19.667], [5.534, 4.444, 18.002], [5.157, 3.618, 16.139], [2.564, 6.35, 13.145], [7.331, 1.578, 16.406], [7.574, 8.81, 14.842], [0.5, 7.874, 17.562], [0.732, 7.84, 15.317], [1.327, 3.998, 14.814], [1.268, 9.714, 15.938], [1.961, 7.989, 19.56], [7.524, 2.997, 14.865], [1.778, 1.835, 15.218], [7.05, 2.833, 18.137], [5.818, 4.191, 14.299], [0.064, 8.251, 11.165], [9.021, 9.012, 17.406], [7.404, 5.416, 17.893], [7.522, 0.105, 18.078], [3.271, 1.942, 11.831]]}, "structure_after_r2SCAN": {"cell_angstrom": [10.5, 10.5, 29.0], "elements": "O Si O Si O O Si Si O Si O Si O O O O Si O O O O Si Si O O O Si O O O O O Si O O O O Si O O O O Si O O Si Si Si O O O Si O O Si O O O O O O Si Si O O O O O Si Si Si Si O O O O O Hf O Hf O Hf O O O O Hf O O O Hf O O O Hf Hf O O O O O Hf O O O Hf O O O O O Hf Hf Hf Hf Hf Hf O O Hf O O O O Hf Hf O Hf O O Hf O Hf O O O O Hf Hf Hf O O O O O Sc O In Sc In O Sc In O O O O O In O Sc O O O", "tags": "11000111100000111010100001100110101010001001010000001100100111111111110012121112111122121221121111122122122212211212212221221212222211112212121111111111111111111111", "positions_angstrom": [[0.72, 0.127, 11.968], [4.691, 2.05, 12.498], [5.775, 4.204, 5.617], [0.482, 7.724, 6.26], [7.397, 4.171, 7.627], [2.864, 3.871, 10.085], [5.85, 0.807, 10.166], [1.309, 9.116, 11.867], [5.273, 3.546, 12.332], [7.151, 4.893, 6.18], [1.87, 5.605, 8.496], [2.647, 4.184, 8.506], [4.549, 8.046, 6.518], [10.038, 4.964, 7.492], [6.583, 2.177, 9.604], [7.238, 5.273, 10.519], [6.428, 6.554, 9.882], [0.224, 9.252, 5.716], [7.617, 7.65, 9.744], [6.677, 8.81, 7.631], [5.654, 0.981, 11.761], [1.114, 0.074, 6.169], [10.056, 5.0, 5.861], [2.691, 8.866, 8.422], [0.391, 0.531, 7.537], [1.37, 6.088, 11.51], [2.342, 3.27, 11.506], [0.072, 7.45, 7.836], [1.223, 1.496, 5.388], [9.976, 5.936, 9.87], [9.728, 1.996, 14.017], [8.544, 4.627, 5.356], [2.99, 9.965, 9.633], [0.797, 4.043, 5.38], [0.86, 2.665, 11.231], [3.434, 2.932, 5.672], [6.913, 10.119, 9.993], [5.918, 7.465, 7.15], [4.088, 4.281, 7.771], [10.306, 6.548, 5.378], [1.577, 8.379, 13.281], [8.363, 1.619, 7.722], [0.286, 5.98, 8.516], [9.616, 4.444, 14.854], [2.669, 10.062, 6.222], [8.01, 5.277, 11.957], [9.507, 0.617, 8.344], [7.537, 9.067, 8.977], [5.611, 6.534, 8.442], [2.092, 7.518, 6.209], [8.942, 9.605, 8.449], [4.738, 3.371, 6.574], [8.471, 3.831, 12.468], [9.825, 1.135, 9.846], [7.131, 2.637, 8.112], [1.788, 3.089, 7.634], [9.188, 6.367, 12.183], [5.706, 2.26, 7.345], [6.842, 6.506, 6.212], [4.541, 6.378, 13.577], [4.452, 0.195, 9.522], [8.823, 3.317, 13.992], [5.743, 7.04, 12.706], [5.428, 7.005, 11.11], [8.452, 0.192, 15.483], [2.718, 9.123, 11.019], [6.251, 8.472, 13.19], [1.886, 0.654, 9.687], [0.696, 1.146, 10.693], [10.447, 6.709, 11.205], [1.808, 2.898, 5.996], [3.081, 8.616, 6.856], [1.538, 6.129, 14.859], [1.887, 9.194, 23.336], [2.44, 3.784, 16.276], [5.388, 9.192, 23.332], [1.782, 0.285, 19.628], [2.214, 4.45, 18.093], [1.648, 2.83, 19.188], [3.638, 2.795, 22.898], [1.958, 5.706, 19.708], [1.769, 9.541, 17.775], [6.768, 8.557, 16.583], [-0.079, 0.109, 17.672], [3.64, 4.264, 21.507], [7.14, 4.263, 21.516], [3.379, 1.608, 19.213], [1.896, 6.751, 23.28], [0.232, 5.209, 17.83], [0.137, 4.267, 21.519], [7.137, 2.79, 22.902], [6.889, 5.854, 13.068], [2.387, 4.142, 12.899], [8.887, 6.75, 23.287], [3.723, 7.206, 19.184], [3.586, 2.073, 15.805], [5.31, 0.626, 19.459], [9.214, 8.121, 15.352], [5.482, 5.596, 19.657], [1.891, 3.943, 23.328], [7.142, 1.538, 21.316], [7.321, 1.55, 19.263], [3.646, 6.793, 21.322], [0.13, 1.541, 21.321], [8.822, 7.999, 18.861], [5.39, 5.382, 21.804], [0.135, 9.513, 21.522], [7.14, 6.791, 21.325], [5.24, 0.749, 16.386], [3.636, 9.512, 21.515], [8.886, 3.942, 23.336], [8.919, 4.211, 17.916], [0.038, 1.032, 15.62], [3.639, 8.044, 22.908], [0.002, 1.572, 19.114], [0.137, 8.046, 22.915], [8.888, 5.383, 21.812], [2.866, 0.886, 17.393], [5.389, 1.499, 23.268], [7.138, 8.043, 22.912], [3.636, 1.538, 21.316], [8.91, 0.402, 19.777], [7.14, 9.51, 21.518], [5.389, 6.748, 23.281], [7.197, 6.811, 19.208], [0.136, 2.795, 22.906], [8.912, 5.563, 19.656], [5.389, 10.626, 21.799], [0.14, 6.793, 21.33], [8.886, 9.194, 23.34], [1.886, 10.63, 21.805], [5.385, 3.941, 23.328], [0.18, 6.887, 19.09], [3.681, 8.766, 17.665], [9.975, 2.509, 17.103], [4.063, 3.27, 18.438], [1.886, 1.503, 23.272], [8.886, 10.63, 21.806], [5.541, 9.656, 17.669], [1.891, 5.383, 21.806], [4.507, 1.736, 14.071], [8.884, 1.5, 23.279], [3.729, 5.855, 17.736], [5.647, 8.174, 19.175], [8.954, 2.921, 19.446], [5.445, 4.561, 17.725], [5.011, 3.703, 15.926], [2.552, 6.38, 13.085], [7.014, 1.599, 16.118], [7.523, 8.941, 14.63], [0.43, 7.958, 17.327], [0.65, 7.895, 15.175], [1.138, 4.053, 14.664], [1.192, 9.801, 15.709], [1.86, 8.141, 19.344], [7.366, 3.073, 14.708], [1.709, 1.896, 14.955], [7.029, 2.928, 17.756], [5.656, 4.329, 14.115], [0.108, 8.317, 11.08], [8.918, 9.147, 17.193], [7.312, 5.535, 17.608], [7.385, 0.226, 17.8], [3.256, 1.952, 11.766]]}, "run_times": ["melt and quench of 2 cells with the learned potential PET-MAD, 64 runs (164 atoms): 2,557 to 7,213 s each on 4 vCPUs (AMD EPYC, Intel Xeon).", "r²SCAN relaxation, 128 runs (164 atoms): 101 to 719 s each on 16 vCPUs (AMD EPYC, Intel Xeon).", "HSE06 single point, 4 runs (164 atoms): 594 to 761 s each on 16 vCPUs (AMD EPYC, Intel Xeon)."]}